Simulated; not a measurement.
{"formula": "ScMn2C2", "space_group": "Fddd", "property": "magnetic ground state among collinear orders", "method": {"name": "r²SCAN", "program": "dft", "known_error": "On metals of V to Ni other than oxides and halides in our tests, it told rightly whether a magnet has a net moment or is an antiferromagnet in 82 of 96, made strong magnets' net moments 14% too large on average, and gave moments to 13 of 22 that have no magnetic order. Its competing phases and elements may have used any of our builds. Put on one zero, their energies agreed within 0.13 meV per atom in nine of ten, but about one magnetic run in fifty ended in another state."}, "notes": ["The moments are spins alone, and a site's is that within a sphere whose radius is about 0.4 of its atom's shortest bond.", "The polarisation is averaged over about 0.1 eV.", "Moments that are too large can reverse the polarisation's sign, as they do in iron.", "In our tests r²SCAN made most magnetic metals' net moments too large, a few by over half. A weak moment can be several times too large, and even a large one may not be real."], "caution": "Some of these results are doubtful; see the notes after them.", "values": {"magnetic_order": "ferromagnetic", "kind_of_order_is_decided_in_this_method": true, "net_moment_μB_per_formula_unit": 2.49, "magnetisation_T": 0.54, "site_moments_μB": {"Sc": -0.05, "Mn": 1.23, "C": -0.12}, "spin_polarisation_at_fermi_level_percent": 11, "list_of_orders": [{"order": "parallel spins", "energy_meV_per_magnetic_atom": 0}, {"order": "spins opposed in none of the Mn–Mn pairs at 2.31 Å, 1/4 at 2.57 Å and half at 3.68 Å", "energy_meV_per_magnetic_atom": 12.4}, {"order": "spins opposed in none of the Mn–Mn pairs at 2.31 Å, half at 2.57 Å and none at 3.68 Å", "energy_meV_per_magnetic_atom": 19.1}, {"order": "spins opposed in none of the Mn–Mn pairs at 2.31 Å, half at 2.57 Å and all at 3.68 Å", "energy_meV_per_magnetic_atom": 19.4}, {"order": "spins opposed in all of the Mn–Mn pairs at 2.31 Å, all at 2.57 Å and all at 3.68 Å", "energy_meV_per_magnetic_atom": 26}]}, "structure": {"origin_choice": 2, "cell": {"a": 6.29, "b": 8.095, "c": 8.457}, "sites": [["Sc", "8a", 0.125, 0.125, 0.125], ["Mn", "16g", 0.125, 0.125, 0.4883], ["C", "16f", 0.125, 0.4157, 0.125]], "relaxed_in": "r²SCAN", "starting_structure": "a calculated one, made by putting other elements into a structure from the Materials Project or the Crystallography Open Database and relaxing it with the learned potential PET-OMat"}, "ground_state": {"method": "r²SCAN", "program": "dft", "energy_above_hull_meV_per_atom": 84}, "notes_on_the_results": {"notes": ["By their coarse meshes of k-points, the list's energies can be several meV off.", "This is the lowest state found from 16 collinear starts. The list's distances and energies, per Mn, are from rougher runs with fewer k-points, on the structure relaxed from parallel spins. With the two compared states relaxed and with the full k-points, the best other state of short period (spins opposed in none of the pairs at 2.31 Å, half at 2.57 Å and none at 3.68 Å) lies 13.5 meV per Mn higher. An order that turns over less often, as with two layers up and two down, or unevenly, as with one spin in four, lies closer to parallel spins, at +5.8 meV per Mn with the full k-points, but isn't counted as the best other state. The list leaves out further states, from +49 up."]}}